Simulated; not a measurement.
{"material": "amorphous SiO₂/largely crystalline HfO₂ with an oxide layer of 75% Th and 25% Ge", "family": "dipole layers between amorphous silica and largely crystalline hafnia", "design": {"dopant": "Ge", "codopant": "Th", "share": 75}, "added_cations_1e14_per_cm2": {"Ge": 1.81, "Th": 5.44}, "method": "Learned potentials made this structure. NEP89 quenched the two films, and PET-MAD relaxed them, and then, with every mass set to 25 u, melted the middle of the stack at 5000 K, held it at 3200 K for 4.5 ps, cooled it to 1400 K in 9 ps and then to 100 K, and relaxed it. r²SCAN at 500 eV (PAW, Γ point, dipole correction) then relaxed it for up to 12 steps, towards 0.12 eV/Å. Atoms tagged 0 stayed where the potentials put them, and those tagged 2 moved as one body. The undoped stacks' and crystalline oxides' values were calculated beforehand in the DFT code, with the same PAW files. A threshold shift is the vacuum step of a blank, which is the same stack with a layer of HfO₂, less this stack's.", "check_against_measurements": "This method missed its check: for six elements, differences between mean shifts were 0.32 V off, where 0.25 was allowed and predicting no change gives 0.44. That supports a large change's direction, and not its size. The other quantities are unchecked. No measured shift was compared for Ge. No measured shift was compared for Th.", "limits": "There is no silicon channel, gate metal or fixed charge, and the layer was put at the interface by hand. The potentials have no explicit long-range electrostatics. PET-MAD's energies favour large dipoles more than r²SCAN's do, so it probably exaggerates differences between layers. The slab's free faces can set its gap. The melt's height is fixed by an assumed volume for each oxide, which the added thickness mostly repeats.", "note": "This is one small glass. Its step scatters from glass to glass by 0.6 to 1.2 V, depending on the layer, so only the mean of many is a prediction. A state's shares are as the DFT code divides it among the atoms, and another division would give other shares.", "zero_of_the_shifts": "The blank only adds HfO₂ to HfO₂, which should shift nothing, yet its vacuum step lies 0.26 ± 0.05 V from that of the stack with no layer, for an unknown cause. So the zero of these shifts is unsure by about that much, and those from the blank were mostly more negative than the measured ones.", "threshold_shift_of_all_cells_V": {"mean": -0.305, "standard_error": 0.062, "cells": 126, "mean_from_the_stack_with_no_layer": -0.036}, "r2SCAN": {"vacuum_step_hafnia_less_silica_eV": -0.754, "slab_gap_eV": 4.142, "highest_filled_state_shares": {"O": 0.96, "Si": 0.0, "Hf": 0.04, "Ge": 0.0, "Th": 0.0}, "lowest_empty_state_shares": {"O": 0.56, "Si": 0.07, "Hf": 0.15, "Ge": 0.16, "Th": 0.07}, "threshold_shift_V": -0.948, "largest_force_left_eV_per_angstrom": 0.107, "dopants": {"Ge": {"effective_coordination_number": 3.99, "oxygen_bond_angstrom": 1.748, "share_of_its_oxygens_on_Si": 0.88, "share_of_its_oxygens_on_Hf": 0.12}, "Th": {"effective_coordination_number": 5.98, "oxygen_bond_angstrom": 2.36, "share_of_its_oxygens_on_Si": 0.33, "share_of_its_oxygens_on_Hf": 0.73}}, "Si_O_Si_bridges": 40, "oxygens_on_one_Si": 17, "O_O_bonds": 0}, "structure_from_the_learned_potentials": {"cell_angstrom": [10.5, 10.5, 29.0], "elements": "O O O O O Si Si Si Si O Si Si O O O O O O O O Si Si O O Si Si O O O O Si O O Si Si O O Si O O Si Si Si Si O Si O O O O O O Si Si O O O Si O O O O O Si O O O O O Si O O Hf O Hf Hf Hf Hf O O O O O O O O O O O Hf O O O O O O O O O O O O O O Hf Hf Hf O O O O O Hf Hf Hf O O O O O Hf Hf Hf Hf Hf Hf O Hf O Hf Hf O O O O O Hf Hf O O Hf O O O O O O O Ge O Th O O O O O Th O O Th Th O O O Ge O Th Th", "tags": "011010011110010011100101011000111100001111111011100001110000000000111001221111211121211221222121121212211212212121211212122122221122111121222112111111111111111111111111", "positions_angstrom": [[1.5, 6.109, 8.366], [0.371, 2.836, 11.341], [0.388, 0.455, 11.112], [9.453, 1.032, 5.04], [0.697, 3.501, 17.792], [4.208, 8.184, 6.045], [9.647, 2.476, 5.834], [2.361, 7.616, 12.836], [0.531, 9.358, 10.881], [6.215, 9.225, 12.827], [7.87, 3.883, 9.264], [3.072, 6.487, 8.233], [7.533, 4.379, 7.736], [9.892, 6.453, 12.644], [8.498, 3.562, 5.421], [2.8, 2.696, 7.359], [2.346, 1.583, 9.728], [3.017, 4.011, 10.764], [6.762, 2.811, 9.779], [9.347, 2.106, 7.398], [7.524, 4.675, 6.15], [9.254, 7.122, 11.324], [7.769, 8.031, 7.478], [5.037, 5.565, 11.488], [6.704, 9.218, 7.508], [0.307, 7.191, 8.719], [9.582, 8.756, 11.424], [3.265, 4.152, 5.274], [8.193, 6.123, 5.765], [9.105, 8.671, 5.238], [3.519, 5.538, 11.006], [9.147, 2.148, 16.146], [9.176, 0.619, 9.508], [7.816, 1.18, 15.855], [9.963, 10.041, 5.551], [0.976, 9.902, 5.032], [5.645, 8.907, 6.323], [2.952, 1.328, 8.223], [6.137, 0.703, 10.797], [2.27, 2.101, 12.891], [6.929, 2.049, 11.203], [4.67, 9.529, 12.512], [9.762, 1.789, 10.534], [7.063, 3.844, 13.713], [1.582, 8.725, 11.945], [2.338, 2.895, 5.802], [8.51, 1.665, 11.669], [3.579, 6.545, 9.744], [9.852, 6.596, 9.906], [3.351, 7.867, 7.398], [0.69, 3.065, 5.67], [9.98, 10.101, 7.173], [4.397, 5.188, 5.913], [5.161, 10.391, 9.746], [5.938, 9.213, 8.952], [6.431, 2.954, 12.45], [5.934, 4.643, 5.71], [2.359, 10.478, 5.647], [3.961, 5.355, 7.481], [3.424, 9.337, 5.225], [2.252, 0.192, 7.279], [2.692, 1.472, 5.052], [4.458, 0.77, 8.487], [8.807, 7.499, 6.371], [10.143, 7.243, 7.235], [4.354, 6.725, 5.298], [0.778, 8.638, 9.406], [7.634, 5.115, 10.293], [9.271, 3.165, 9.636], [9.003, 0.622, 7.955], [7.481, 0.161, 7.525], [3.82, 8.262, 13.147], [3.986, 4.965, 23.54], [5.136, 3.214, 23.964], [10.263, 6.41, 14.635], [9.233, 3.837, 17.381], [2.06, 3.909, 16.269], [2.308, 8.537, 19.776], [10.385, 3.224, 23.968], [7.575, 1.174, 14.271], [9.51, 5.569, 16.391], [1.503, 3.026, 20.311], [2.693, 3.222, 23.915], [3.245, 4.096, 18.33], [5.456, 4.965, 22.15], [6.904, 5.399, 13.259], [8.677, 3.758, 13.845], [5.455, 8.467, 22.148], [10.382, 10.223, 23.963], [7.284, 8.202, 16.524], [7.94, 10.221, 23.914], [7.982, 8.471, 21.956], [5.456, 1.468, 22.146], [6.59, 10.108, 20.384], [2.691, 10.218, 23.911], [1.34, 10.36, 20.371], [1.52, 6.685, 20.202], [2.735, 1.474, 21.956], [7.336, 4.452, 17.961], [2.733, 8.472, 21.951], [9.678, 0.31, 18.35], [5.133, 10.217, 23.961], [5.13, 6.715, 23.963], [9.118, 2.728, 19.201], [7.773, 5.115, 19.844], [1.321, 10.224, 22.438], [0.294, 1.478, 19.447], [7.984, 4.97, 21.959], [10.381, 6.72, 23.964], [1.704, 7.239, 14.274], [7.939, 6.724, 23.914], [8.318, 7.74, 14.721], [6.574, 3.218, 22.439], [3.303, 1.285, 19.805], [1.324, 3.224, 22.44], [4.928, 1.969, 18.966], [9.735, 5.347, 19.101], [7.985, 1.473, 21.958], [6.567, 6.713, 20.18], [7.943, 3.221, 23.915], [5.585, 8.539, 19.562], [3.983, 8.466, 23.537], [9.234, 8.47, 23.542], [1.675, 4.794, 19.271], [6.57, 6.717, 22.439], [9.237, 4.97, 23.543], [2.689, 6.722, 23.907], [3.989, 1.467, 23.539], [8.368, 7.505, 17.975], [3.055, 1.12, 14.628], [6.572, 10.219, 22.438], [0.205, 8.472, 22.152], [1.952, 1.163, 18.32], [6.762, 1.668, 16.988], [3.943, 9.905, 19.92], [0.043, 7.944, 16.016], [9.237, 1.473, 23.543], [10.286, 7.0, 17.818], [0.207, 1.476, 22.152], [2.734, 4.967, 21.954], [1.319, 6.721, 22.435], [3.72, 2.542, 15.846], [1.308, 1.971, 15.471], [0.205, 4.971, 22.15], [3.65, 5.208, 15.958], [4.242, 9.673, 10.906], [2.512, 6.202, 12.071], [3.836, 7.699, 18.681], [6.722, 5.816, 11.6], [10.228, 0.112, 14.223], [10.324, 2.394, 13.77], [6.773, 3.423, 20.336], [4.305, 0.351, 13.343], [0.817, 4.546, 14.804], [2.589, 9.959, 15.665], [7.634, 7.314, 11.479], [5.268, 3.658, 17.051], [1.566, 5.907, 17.437], [6.337, 3.663, 15.127], [8.249, 9.584, 13.443], [0.43, 10.274, 16.463], [6.253, 9.279, 17.941], [5.471, 7.407, 16.159], [1.1, 8.601, 18.193], [2.122, 2.561, 11.182], [8.166, 10.063, 16.059], [3.336, 7.376, 16.31], [7.198, 1.392, 19.301]]}, "structure_after_r2SCAN": {"cell_angstrom": [10.5, 10.5, 29.0], "elements": "O O O O O Si Si Si Si O Si Si O O O O O O O O Si Si O O Si Si O O O O Si O O Si Si O O Si O O Si Si Si Si O Si O O O O O O Si Si O O O Si O O O O O Si O O O O O Si O O Hf O Hf Hf Hf Hf O O O O O O O O O O O Hf O O O O O O O O O O O O O O Hf Hf Hf O O O O O Hf Hf Hf O O O O O Hf Hf Hf Hf Hf Hf O Hf O Hf Hf O O O O O Hf Hf O O Hf O O O O O O O Ge O Th O O O O O Th O O Th Th O O O Ge O Th Th", "tags": "011010011110010011100101011000111100001111111011100001110000000000111001221111211121211221222121121212211212212121211212122122221122111121222112111111111111111111111111", "positions_angstrom": [[1.5, 6.109, 8.366], [0.334, 2.849, 11.265], [0.31, 0.464, 11.068], [9.453, 1.032, 5.04], [0.403, 3.416, 17.528], [4.208, 8.184, 6.045], [9.647, 2.476, 5.834], [2.114, 7.512, 12.717], [0.413, 9.369, 10.82], [5.997, 8.965, 12.794], [7.783, 3.868, 9.252], [3.072, 6.487, 8.233], [7.533, 4.379, 7.736], [9.694, 6.436, 12.45], [8.498, 3.562, 5.421], [2.8, 2.696, 7.359], [2.296, 1.54, 9.698], [3.01, 3.954, 10.718], [6.717, 2.716, 9.678], [9.347, 2.106, 7.398], [7.524, 4.675, 6.15], [9.086, 7.125, 11.145], [7.769, 8.031, 7.478], [4.858, 5.617, 11.659], [6.704, 9.218, 7.508], [0.294, 7.178, 8.701], [9.428, 8.76, 11.226], [3.265, 4.152, 5.274], [8.193, 6.123, 5.765], [9.105, 8.671, 5.238], [3.417, 5.507, 10.97], [8.923, 1.951, 15.93], [9.116, 0.635, 9.503], [7.544, 1.065, 15.585], [9.963, 10.041, 5.551], [0.976, 9.902, 5.032], [5.645, 8.907, 6.323], [2.952, 1.328, 8.223], [6.086, 0.648, 10.831], [2.199, 2.022, 12.817], [6.856, 2.037, 11.147], [4.489, 9.357, 12.459], [9.708, 1.826, 10.488], [6.918, 3.883, 13.603], [1.388, 8.728, 11.937], [2.338, 2.895, 5.802], [8.447, 1.707, 11.615], [3.642, 6.509, 9.716], [9.735, 6.567, 9.77], [3.351, 7.867, 7.398], [0.69, 3.065, 5.67], [9.98, 10.101, 7.173], [4.397, 5.188, 5.913], [5.12, 10.351, 9.746], [5.932, 9.201, 8.946], [6.327, 3.027, 12.303], [5.934, 4.643, 5.71], [2.359, 10.478, 5.647], [3.961, 5.355, 7.481], [3.424, 9.337, 5.225], [2.252, 0.192, 7.279], [2.692, 1.472, 5.052], [4.458, 0.77, 8.487], [8.807, 7.499, 6.371], [10.143, 7.243, 7.235], [4.354, 6.725, 5.298], [0.757, 8.618, 9.38], [7.434, 5.08, 10.265], [9.205, 3.205, 9.619], [9.003, 0.622, 7.955], [7.481, 0.161, 7.525], [3.588, 8.104, 13.052], [3.701, 4.793, 23.228], [4.851, 3.042, 23.653], [9.947, 6.317, 14.463], [8.961, 3.691, 17.103], [1.81, 3.768, 16.061], [2.042, 8.395, 19.503], [10.101, 3.052, 23.657], [7.327, 1.101, 13.998], [9.247, 5.462, 16.185], [1.204, 2.85, 20.017], [2.409, 3.049, 23.604], [2.942, 3.952, 18.099], [5.172, 4.793, 21.839], [6.891, 5.452, 13.171], [8.51, 3.735, 13.854], [5.171, 8.295, 21.837], [10.098, 10.05, 23.652], [7.008, 8.064, 16.258], [7.656, 10.049, 23.602], [7.698, 8.299, 21.645], [5.172, 1.296, 21.834], [6.294, 9.935, 20.089], [2.407, 10.046, 23.6], [1.052, 10.19, 20.088], [1.205, 6.55, 19.911], [2.451, 1.301, 21.645], [7.08, 4.344, 17.666], [2.449, 8.3, 21.64], [9.294, 0.167, 18.172], [4.848, 10.045, 23.65], [4.846, 6.543, 23.652], [8.81, 2.623, 18.938], [7.502, 4.946, 19.557], [1.037, 10.051, 22.127], [-0.071, 1.307, 19.271], [7.7, 4.797, 21.647], [10.097, 6.548, 23.653], [1.453, 7.057, 14.115], [7.655, 6.552, 23.603], [8.137, 7.631, 14.505], [6.29, 3.045, 22.127], [2.97, 1.156, 19.47], [1.04, 3.052, 22.129], [4.616, 1.786, 18.65], [9.46, 5.217, 18.859], [7.701, 1.301, 21.646], [6.274, 6.545, 19.873], [7.658, 3.049, 23.604], [5.312, 8.386, 19.248], [3.699, 8.294, 23.225], [8.95, 8.298, 23.23], [1.37, 4.656, 19.023], [6.286, 6.545, 22.128], [8.953, 4.798, 23.231], [2.405, 6.55, 23.596], [3.704, 1.295, 23.228], [8.095, 7.402, 17.713], [2.861, 0.963, 14.531], [6.288, 10.046, 22.127], [-0.079, 8.3, 21.84], [1.533, 1.012, 18.046], [6.486, 1.588, 16.688], [3.642, 9.782, 19.586], [-0.199, 7.832, 15.818], [8.953, 1.3, 23.232], [10.017, 6.877, 17.624], [-0.077, 1.304, 21.841], [2.45, 4.795, 21.643], [1.035, 6.549, 22.124], [3.492, 2.403, 15.712], [1.086, 1.8, 15.293], [-0.079, 4.799, 21.838], [3.384, 5.068, 15.73], [4.152, 9.602, 10.842], [2.231, 6.164, 11.835], [3.563, 7.542, 18.414], [6.554, 5.873, 11.545], [9.968, 0.015, 14.036], [10.148, 2.324, 13.627], [6.46, 3.258, 20.021], [4.151, 0.172, 13.306], [0.573, 4.373, 14.598], [2.322, 9.785, 15.512], [7.468, 7.355, 11.274], [4.992, 3.63, 16.838], [1.303, 5.798, 17.201], [6.071, 3.67, 14.93], [8.047, 9.506, 13.233], [0.146, 10.145, 16.28], [5.979, 9.184, 17.648], [5.245, 7.196, 15.965], [0.799, 8.497, 17.97], [2.081, 2.525, 11.143], [7.854, 9.946, 15.772], [3.066, 7.239, 16.078], [6.878, 1.214, 18.976]]}, "run_times": ["melt and quench of 2 cells with the learned potential PET-MAD, 64 runs (168 atoms): 3,576 to 6,918 s each on 4 vCPUs (AMD EPYC, Intel Xeon).", "r²SCAN relaxation, 127 runs (168 atoms): 183 to 1,219 s each on 16 vCPUs (AMD EPYC, Intel Xeon).", "HSE06 single point, 4 runs (168 atoms): 518 to 1,259 s each on 16 vCPUs (AMD EPYC, Intel Xeon)."]}